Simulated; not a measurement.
{"formula": "Zn5In2S8", "space_group": "I-4m2", "property": "infrared spectrum", "method": {"name": "r²SCAN, from the harmonic vibrations at Γ and the Born charges", "program": "dft", "known_error": "In our tests of r²SCAN on 200 measured infrared and Raman lines of 41 crystals, half of the frequencies were within 1.6% and nine in ten within 7%, soft ones worst, but no intensity was compared with a measurement."}, "notes": ["By symmetry, the optical modes are 6A1 + 3B1, seen in Raman spectra alone; 7B2 + 11E, seen in both Raman and infrared spectra; and 4A2, seen in neither.", "Only a few kinds of bond are examined in naming a mode's motion, so it may also stretch others.", "The lines are at their harmonic, transverse frequencies. Stability away from Γ wasn't calculated. Intensities are areas, averaged over directions and for a mole of the formula as it's written. A relative one has the largest as 100, and is null where symmetry forbids the line. Brackets give the direction of the field that is absorbed. Only the main shares of the kinetic energy are given.", "The remaining notes are on the crystal's structure and ground state.", "The gap in r²SCAN is typically 20 to 30% too narrow, by our tests."], "structure": {"cell": {"a": 7.689, "c": 10.97}, "sites": [["Zn", "2a", 0, 0, 0], ["Zn", "8h", 0.2386, 0.7386, 0.25], ["In", "4f", 0, 0.5, 0.0112], ["S", "8i", 0.2282, 0, 0.6255], ["S", "8i", 0.2428, 0, 0.1299]], "relaxed_in": "r²SCAN", "starting_structure": "a calculated one, made by putting other elements into a structure from the Materials Project or the Crystallography Open Database and relaxing it with the learned potential PET-OMat"}, "values": {"infrared_active_lines": 18, "strongest_line_cm-1": 249, "its_intensity_km_per_mol": 1473, "total_intensity_km_per_mol": 4162, "highest_polar_longitudinal_frequency_cm-1": 354, "lines": [{"frequency_cm-1": 52, "symmetry": "E (⊥ c)", "relative_intensity": 0, "raman_active": true, "kinetic_energy": "In 53%, Zn 24%, S 23%"}, {"frequency_cm-1": 59, "symmetry": "A2", "relative_intensity": null, "raman_active": false, "kinetic_energy": "Zn 70%, S 30%"}, {"frequency_cm-1": 61, "symmetry": "A1", "relative_intensity": null, "raman_active": true, "kinetic_energy": "In 62%, Zn 21%, S 17%"}, {"frequency_cm-1": 76, "symmetry": "B1", "relative_intensity": null, "raman_active": true, "kinetic_energy": "Zn 80%, S 20%"}, {"frequency_cm-1": 76, "symmetry": "B2 (∥ c)", "relative_intensity": 0, "raman_active": true, "kinetic_energy": "Zn 65%, S 31%"}, {"frequency_cm-1": 78, "symmetry": "E (⊥ c)", "relative_intensity": 1, "raman_active": true, "kinetic_energy": "Zn 49%, S 26%, In 25%"}, {"frequency_cm-1": 82, "symmetry": "E (⊥ c)", "relative_intensity": 0, "raman_active": true, "kinetic_energy": "Zn 58%, In 25%, S 18%"}, {"frequency_cm-1": 92, "symmetry": "A2", "relative_intensity": null, "raman_active": false, "kinetic_energy": "Zn 86%"}, {"frequency_cm-1": 98, "symmetry": "B2 (∥ c)", "relative_intensity": 4, "raman_active": true, "kinetic_energy": "In 40%, S 34%, Zn 26%"}, {"frequency_cm-1": 106, "symmetry": "E (⊥ c)", "relative_intensity": 5, "raman_active": true, "kinetic_energy": "Zn 66%, S 27%"}, {"frequency_cm-1": 175, "symmetry": "A1", "relative_intensity": null, "raman_active": true, "kinetic_energy": "Zn 69%, In 21%"}, {"frequency_cm-1": 185, "symmetry": "B2 (∥ c)", "relative_intensity": 4, "raman_active": true, "kinetic_energy": "Zn 86%"}, {"frequency_cm-1": 186, "symmetry": "E (⊥ c)", "relative_intensity": 0, "raman_active": true, "kinetic_energy": "Zn 75%, In 21%"}, {"frequency_cm-1": 249, "symmetry": "E (⊥ c)", "relative_intensity": 100, "raman_active": true, "kinetic_energy": "S 73%, Zn 27%", "motion": "stretches Zn–S"}, {"frequency_cm-1": 256, "symmetry": "A2", "relative_intensity": null, "raman_active": false, "kinetic_energy": "S 84%, Zn 16%", "motion": "stretches Zn–S"}, {"frequency_cm-1": 257, "symmetry": "B1", "relative_intensity": null, "raman_active": true, "kinetic_energy": "S 80%, Zn 20%", "motion": "stretches Zn–S"}, {"frequency_cm-1": 264, "symmetry": "B2 (∥ c)", "relative_intensity": 63, "raman_active": true, "kinetic_energy": "S 66%, Zn 31%", "motion": "stretches Zn–S"}, {"frequency_cm-1": 264, "symmetry": "A1", "relative_intensity": null, "raman_active": true, "kinetic_energy": "S 90%"}, {"frequency_cm-1": 271, "symmetry": "E (⊥ c)", "relative_intensity": 7, "raman_active": true, "kinetic_energy": "S 73%, Zn 23%", "motion": "stretches Zn–S"}, {"frequency_cm-1": 280, "symmetry": "B2 (∥ c)", "relative_intensity": 2, "raman_active": true, "kinetic_energy": "S 52%, Zn 45%", "motion": "stretches Zn–S"}, {"frequency_cm-1": 281, "symmetry": "E (⊥ c)", "relative_intensity": 0, "raman_active": true, "kinetic_energy": "S 81%", "motion": "stretches Zn–S"}, {"frequency_cm-1": 286, "symmetry": "E (⊥ c)", "relative_intensity": 53, "raman_active": true, "kinetic_energy": "S 77%", "motion": "stretches In–S and Zn–S"}, {"frequency_cm-1": 291, "symmetry": "A1", "relative_intensity": null, "raman_active": true, "kinetic_energy": "S 87%", "motion": "stretches In–S and Zn–S"}, {"frequency_cm-1": 307, "symmetry": "B2 (∥ c)", "relative_intensity": 20, "raman_active": true, "kinetic_energy": "S 85%", "motion": "stretches In–S"}, {"frequency_cm-1": 315, "symmetry": "A1", "relative_intensity": null, "raman_active": true, "kinetic_energy": "S 95%"}, {"frequency_cm-1": 315, "symmetry": "B1", "relative_intensity": null, "raman_active": true, "kinetic_energy": "S 99%", "motion": "stretches Zn–S"}, {"frequency_cm-1": 315, "symmetry": "A2", "relative_intensity": null, "raman_active": false, "kinetic_energy": "S 72%, Zn 28%", "motion": "stretches Zn–S"}, {"frequency_cm-1": 324, "symmetry": "E (⊥ c)", "relative_intensity": 0, "raman_active": true, "kinetic_energy": "S 83%", "motion": "stretches Zn–S"}, {"frequency_cm-1": 336, "symmetry": "A1", "relative_intensity": null, "raman_active": true, "kinetic_energy": "S 100%", "motion": "stretches In–S"}, {"frequency_cm-1": 338, "symmetry": "E (⊥ c)", "relative_intensity": 19, "raman_active": true, "kinetic_energy": "S 84%, In 16%", "motion": "stretches In–S"}, {"frequency_cm-1": 345, "symmetry": "B2 (∥ c)", "relative_intensity": 4, "raman_active": true, "kinetic_energy": "S 96%", "motion": "stretches In–S"}]}, "ground_state": {"method": "r²SCAN", "program": "dft", "energy_above_hull_meV_per_atom": 27, "magnetic_order": "none"}, "notes_on_the_results": {"notes": ["The Born charges, as means over directions and each element's atoms, are 1.98 for Zn, 2.81 for In and −1.94 for S. A line's dipole needn't follow from the mean Born charges, since their principal values run from −2.31 to −1.04 for S."]}, "run_times": {"this_property": ["r²SCAN DFPT Γ-point phonons, permittivity and Born charges with their ground state (15 atoms, 75 k-points, further k-points of its own for the field's response): 3.7 min on 4 vCPUs (Intel Xeon 6975P-C)."]}}